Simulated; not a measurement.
{"series": "Permittivity and gap: perovskite SrHfO₃ with 1 Al for Hf in 8 formula units, made neutral, in the lowest arrangement found, stress-free", "what_changes": "what makes it neutral", "about": "These values are gathered from the members' own records, and the series may have further members that aren't given here. A pair of members is compared in the methods that have both. The methods disagree on it if two put it in opposite orders, each by more than any stated margin, and it's otherwise too close to tell if one is within that margin. Signs are counted likewise. A percentage is null where the mean size is within the margin. Agreement between methods doesn't show that they're right.", "quantities": [{"quantity": "1000 over the mean static permittivity", "methods_and_checks": ["DFT in VASP at 0 K, in small ordered cells, from structures that the learned potential PET-MAD proposed. Each functional has its own relaxations. A ferroelectric cell's permittivity is that of one frozen domain. So a dopant or strain that makes it more polar can lower it here, and yet raise it at room temperature, by bringing the Curie point nearer. No such permittivity has a check against measurements. Of the checks against measurements that bear on such cells, r²SCAN+rVV10 passed 2 and missed 1, as the members' records say. It missed the check of changes with doping and alloying. A doped cell is one arrangement in one shape of cell, either of which can decide the sign of a change."], "members": [{"member": "1 F for O", "note": "By formal charges, its ions' shifts give a polarisation in µC/cm² of 2 in r²SCAN+rVV10, 2.3 in PBEsol and 2.4 in the LDA.", "r²SCAN+rVV10": 35.7, "PBEsol": 33.9, "LDA": 36.4}, {"member": "1 Nb for Hf", "note": "As the cell repeats, its added Nb and Al atoms form endless rows of sites under 4 Å apart.", "r²SCAN+rVV10": 28.0, "PBEsol": 24.0, "LDA": 25.7}, {"member": "1 Ta for Hf", "note": "As the cell repeats, its added Ta and Al atoms form endless rows of sites under 4 Å apart.", "r²SCAN+rVV10": 30.2, "PBEsol": 25.9, "LDA": 27.3}, {"member": "1 interstitial H", "note": "By formal charges, its ions' shifts give a polarisation in µC/cm² of 2.2 in r²SCAN+rVV10, 2.6 in PBEsol and 2.8 in the LDA. Its own record lists a doubt.", "r²SCAN+rVV10": 35.8, "PBEsol": 31.0, "LDA": 31.8}], "agreement": {"margin": 0.5, "all methods": {"on_each_member's_sign": {"agree": 4, "disagree": 0}, "on_each_pair's_order": {"agree": 5, "disagree": 0, "too_close_to_tell": 1}}, "PBEsol against r²SCAN+rVV10": {"on_each_member's_sign": {"agree": 4, "disagree": 0}, "on_each_pair's_order": {"agree": 5, "disagree": 0, "too_close_to_tell": 1}, "mean_difference": -3.73, "mean_absolute_difference_as_percent_of_the_mean_size": 11.5, "mean_absolute_difference_in_changes_between_members_as_percent_of_their_mean_size": 32.2}, "LDA against r²SCAN+rVV10": {"on_each_member's_sign": {"agree": 4, "disagree": 0}, "on_each_pair's_order": {"agree": 5, "disagree": 0, "too_close_to_tell": 1}, "mean_difference": -2.12, "mean_absolute_difference_as_percent_of_the_mean_size": 7.6, "mean_absolute_difference_in_changes_between_members_as_percent_of_their_mean_size": 50.9}}}, {"quantity": "the permittivity between fields of ±1 MV/cm along the most polarisable axis", "methods_and_checks": ["DFT in VASP at 0 K, in small ordered cells, from structures that the learned potential PET-MAD proposed. Each functional has its own relaxations. For such cells it has no check against measurements. A doped cell is one arrangement in one shape of cell, either of which can decide the sign of a change."], "members": [{"member": "1 F for O", "r²SCAN+rVV10": 29.9, "PBEsol": 32.2, "LDA": 29.9}, {"member": "1 Nb for Hf", "note": "As the cell repeats, its added Nb and Al atoms form endless rows of sites under 4 Å apart.", "r²SCAN+rVV10": 37.9, "PBEsol": 42.8, "LDA": 39.2}, {"member": "1 Ta for Hf", "note": "As the cell repeats, its added Ta and Al atoms form endless rows of sites under 4 Å apart.", "r²SCAN+rVV10": 35.7, "PBEsol": 40.7, "LDA": 37.9}, {"member": "1 interstitial H", "note": "Its own record lists a doubt.", "r²SCAN+rVV10": 29.2, "PBEsol": 33.9, "LDA": 33.2}], "agreement": {"margin": 1.1, "all methods": {"on_each_member's_sign": {"agree": 4, "disagree": 0}, "on_each_pair's_order": {"agree": 5, "disagree": 0, "too_close_to_tell": 1}}, "PBEsol against r²SCAN+rVV10": {"on_each_member's_sign": {"agree": 4, "disagree": 0}, "on_each_pair's_order": {"agree": 5, "disagree": 0, "too_close_to_tell": 1}, "mean_difference": 4.23, "mean_absolute_difference_as_percent_of_the_mean_size": 12.7, "mean_absolute_difference_in_changes_between_members_as_percent_of_their_mean_size": 26.0}, "LDA against r²SCAN+rVV10": {"on_each_member's_sign": {"agree": 4, "disagree": 0}, "on_each_pair's_order": {"agree": 5, "disagree": 0, "too_close_to_tell": 1}, "mean_difference": 1.88, "mean_absolute_difference_as_percent_of_the_mean_size": 5.7, "mean_absolute_difference_in_changes_between_members_as_percent_of_their_mean_size": 40.4}}}, {"quantity": "the gap, in eV", "methods_and_checks": ["DFT in VASP at 0 K, in small ordered cells, from structures that the learned potential PET-MAD proposed. Each functional has its own relaxations, but for the hybrids and any G₀W₀, which are on the r²SCAN+rVV10 structures. Of the checks against measurements that bear on such cells, HSE06 passed 1 and missed none, as the members' records say. A doped cell is one arrangement in one shape of cell, either of which can decide the sign of a change."], "members": [{"member": "1 F for O", "r²SCAN+rVV10": 4.57, "PBEsol": 4.05, "LDA": 4.07, "HSE06": 5.65, "dielectric-dependent hybrid": 6.25}, {"member": "1 Nb for Hf", "note": "As the cell repeats, its added Nb and Al atoms form endless rows of sites under 4 Å apart.", "r²SCAN+rVV10": 3.38, "PBEsol": 2.99, "LDA": 3.02, "HSE06": 4.44, "dielectric-dependent hybrid": 4.94}, {"member": "1 Ta for Hf", "note": "As the cell repeats, its added Ta and Al atoms form endless rows of sites under 4 Å apart.", "r²SCAN+rVV10": 3.91, "PBEsol": 3.43, "LDA": 3.44, "HSE06": 4.97, "dielectric-dependent hybrid": 5.49}, {"member": "1 interstitial H", "note": "Its own record lists a doubt.", "r²SCAN+rVV10": 4.65, "PBEsol": 4.11, "LDA": 4.11, "HSE06": 5.73, "dielectric-dependent hybrid": 6.3}], "agreement": {"margin": 0.02, "all methods": {"on_each_member's_sign": {"agree": 4, "disagree": 0}, "on_each_pair's_order": {"agree": 6, "disagree": 0}}, "PBEsol against r²SCAN+rVV10": {"on_each_member's_sign": {"agree": 4, "disagree": 0}, "on_each_pair's_order": {"agree": 6, "disagree": 0}, "mean_difference": -0.483, "mean_absolute_difference_as_percent_of_the_mean_size": 11.7, "mean_absolute_difference_in_changes_between_members_as_percent_of_their_mean_size": 11.0}, "LDA against r²SCAN+rVV10": {"on_each_member's_sign": {"agree": 4, "disagree": 0}, "on_each_pair's_order": {"agree": 6, "disagree": 0}, "mean_difference": -0.468, "mean_absolute_difference_as_percent_of_the_mean_size": 11.3, "mean_absolute_difference_in_changes_between_members_as_percent_of_their_mean_size": 12.8}, "HSE06 against r²SCAN+rVV10": {"on_each_member's_sign": {"agree": 4, "disagree": 0}, "on_each_pair's_order": {"agree": 6, "disagree": 0}, "mean_difference": 1.07, "mean_absolute_difference_as_percent_of_the_mean_size": 25.9, "mean_absolute_difference_in_changes_between_members_as_percent_of_their_mean_size": 1.8}, "dielectric-dependent hybrid against r²SCAN+rVV10": {"on_each_member's_sign": {"agree": 4, "disagree": 0}, "on_each_pair's_order": {"agree": 6, "disagree": 0}, "mean_difference": 1.62, "mean_absolute_difference_as_percent_of_the_mean_size": 39.2, "mean_absolute_difference_in_changes_between_members_as_percent_of_their_mean_size": 9.6}}}]}